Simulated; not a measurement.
{"formula": "Ti4C2Se", "space_group": "Cmcm", "property": "orbital make-up of the electronic states", "method": {"name": "r²SCAN, with Löwdin's projections of the states", "program": "our DFT code", "known_error": "In our tests on 61 crystals, our DFT code and VASP agreed within 0.05 eV on a centre and 1 point on a share nine times in ten, but another choice of orbitals often changes a share by 10 to 60% of itself, and typically moves a centre by 0.1 eV, or by 0.3 for an early metal's d and 0.7 for a metal's p."}, "notes": ["Our DFT code projects the states on free atoms' orbitals, made orthogonal by Löwdin's method, and our own script averages over energy, so counts and shares are approximate.", "A shell's centre is the mean energy of the middle 80% of its filled states, over all its element's atoms, and its marks are the means around their 10% and 90% points. Its count includes its share of the bonds, so a formally empty shell has one too.", "Energies are from the Fermi level, and states are counted down to −17 eV. A shell may have gaps between its marks, so its centre is a mean and needn't be a level. Weight in a distant band can pull a mark far out, and the centre too.", "Densities of states are of both spins, and are converged to about 5%, except beside narrow peaks and in dips. Those at the Fermi level are averaged over about 0.1 eV, so beside a steep edge they take in its tail.", "The rest of the states lies in shells that aren't named, such as most elements' outer s, or in no orbital, as between the atoms. Most metals' empty p shells aren't projected on, so their neighbours' counts and shares take in part of that weight.", "These states are calculated without spin–orbit coupling, which would split Se 4p."], "structure": {"cell": {"a": 3.226, "b": 10.416, "c": 10.768}, "sites": [["Ti", "4a", 0, 0, 0], ["Ti", "4c", 0, 0.4226, 0.25], ["Ti", "8f", 0, 0.2582, 0.6051], ["C", "8f", 0, 0.3656, 0.0618], ["Se", "4c", 0, 0.1095, 0.25]], "relaxed_in": "r²SCAN", "starting_structure": "a calculated one from the Alexandria database"}, "values": {"filled_shells": {"Ti 3d": {"electrons_per_atom": 2.9, "centre_eV": -2.66, "lower_mark_eV": -7.3, "upper_mark_eV": -0.5}, "C 2p": {"electrons_per_atom": 3.4, "centre_eV": -3.61, "lower_mark_eV": -5.1, "upper_mark_eV": -2.6}, "Se 4p": {"electrons_per_atom": 4.5, "centre_eV": -5.85, "lower_mark_eV": -7.2, "upper_mark_eV": -3.7}}, "states_at_the_fermi_level_per_eV_per_atom": 0.59, "mean_states_per_eV_per_atom_in_ranges_from_the_fermi_level": {"−1.5 to 0 eV": 0.46, "−0.3 to 0 eV": 0.41, "0 to 0.3 eV": 0.64, "0 to 1.5 eV": 0.71}, "shares_at_the_fermi_level_percent": {"Ti 3d": 89, "C 2p": 4, "Se 4p": 2, "the rest": 5}, "states_at_the_fermi_level_per_eV_per_atom_of_its_element": {"Ti 3d": 0.92, "C 2p": 0.075, "Se 4p": 0.096}}, "ground_state": {"method": "r²SCAN", "program": "our DFT code", "energy_above_hull_meV_per_atom": 50, "magnetic_order": "none"}, "notes_on_the_results": {"notes": ["Within 1.5 eV of the Fermi level the density of states, per eV and atom and averaged over about 0.1 eV, is highest (0.90) at the upper end of that range. Within 1.5 eV of the Fermi level it is lowest (0.36) at −0.25 eV."]}, "run_times": {"this_property": ["Our DFT code, r²SCAN single point with density of states (14 atoms, 576 k-points, 2,646-point k-mesh for the density of states): 50 s on 16 vCPUs (AMD EPYC)."]}}